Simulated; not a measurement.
{"formula": "MnGeP2", "space_group": "I-42d", "property": "relaxed structure and ground state", "method": {"name": "r²SCAN+D4", "program": "dft", "in_general": "The crystal is relaxed with density functional theory in a plane-wave PAW code, using r²SCAN+D4, with spin. That is r²SCAN, a meta-GGA functional, with the D4 correction for dispersion forces. DFT starts from a learned potential's guess (PET-MAD or PET-OMat) where that lies near the starting structure, and from the starting structure too where the guess goes far. A few collinear magnetic orders are tried wherever a moment survives, and the relaxation keeps the starting symmetry unless such an order lowers it. All this is at 0 K, for perfectly ordered crystals, without zero-point energy, spin–orbit coupling or a Hubbard U. D4 adds an attraction between pairs of atoms, whose strength goes by their elements, their numbers of neighbours and their estimated charges, and a term for triples. For many elements the pairs' strength can change abruptly with the number of neighbours, which put steps of up to 40 meV per atom in the energies of their measured crystals as we scaled the cells. Such steps turned up with Be, Na, Mg, K, Ca, Cr, Mn, Fe, Co, Ni, Rb, Sr, Tc, Ru, Pd, In, Sn, Cs, Ba, Eu, Re, Os, Tl and Pb, though seldom with some of them. Smaller ones, of up to about 7 meV per atom, also turned up with some of the other elements, most often Mo and W."}, "notes": ["The dispersion term of r²SCAN+D4 can change abruptly with an atom's number of neighbours. As we scaled measured crystals' cells, this put steps of up to 36 meV per atom in the energies of some with Mn. We didn't check this crystal or its elements' references for such a step. One could make its cell and energy wrong."], "values": {"volume_Å3_per_atom": 20.32, "density_g_per_cm3": 3.87, "formation_energy_eV_per_atom": -0.284, "band_gap_eV": 1.09, "least_direct_gap_eV": 1.37, "magnetic_order": "antiferromagnetic", "net_spin_moment_μB_per_formula_unit": 0.0, "largest_atomic_spin_moment_μB": 3.88}, "structure": {"cell": {"a": 5.556, "c": 10.532}, "sites": [["Mn", "4a", 0, 0, 0], ["Ge", "4b", 0, 0, 0.5], ["P", "8d", 0.2624, 0.25, 0.125]], "relaxed_in": "r²SCAN+D4", "starting_structure": "a calculated one from the Alexandria database", "before_relaxation": {"space_group": "I-42d", "cell": {"a": 5.5, "c": 10.689}, "sites": [["Mn", "4a", 0, 0, 0], ["Ge", "4b", 0, 0, 0.5], ["P", "8d", 0.2387, 0.25, 0.125]]}}, "notes_on_the_results": {"notes": ["Relaxed MnGeP₂: space group I-42d, 8 atoms in the primitive cell, 20.32 Å³ per atom, 3.87 g/cm³", "Neighbours: Mn has 4 P at 2.41 Å [MnP₄ tetrahedron, angles 107 to 114°]. Ge has 4 P at 2.32 Å [GeP₄ tetrahedron]. P has 2 Ge at 2.32 Å and 2 Mn at 2.41 Å. The shortest Mn–Mn distance is 3.83 Å, Mn–Ge 3.83 Å and Ge–Ge 3.83 Å.", "Formation energy: −0.284 eV per atom, from antiferromagnetic δ-Mn (space group Im-3m, not its usual form), Ge (space group Fd-3m) and black P (space group Cmce; measured enthalpies usually start from red P or else from white P, which lies higher).", "Magnetism: antiferromagnetic, with no net moment. Spins are opposed in all of the Mn–Mn pairs at 3.83 Å. The spins form alternating (001) layers, 2.6 Å apart. The moments within atomic spheres, whose radii are about 0.4 of each atom's shortest bond and so grow with it, are Mn ±3.88 μB.", "This is the lowest state found from six collinear starts. On the structure relaxed from parallel spins, rougher runs with fewer k-points give the states these energies in meV per Mn, by the share of Mn–Mn pairs that are opposed: this order (all at 3.86 Å and none at 5.60 Å), −193; 3/4 at 3.86 Å and half at 5.60 Å, −158; half at 3.86 Å and none at 5.60 Å, −110; half at 3.86 Å and all at 5.60 Å, −109; parallel, 0. With each relaxed and with the full k-points, this state lies 211 meV per Mn below parallel spins. The list leaves out further states, from −78 up. In the list, the state at 0 is a metal.", "Band gap (r²SCAN+D4): 1.09 eV, indirect, from Γ to the zone-boundary point k = (0, 0, 1). The least direct gap is 1.37 eV, at a point near k = (0.17, 0.03, 1). Here k is in the reciprocal axes of the conventional cell."]}, "run_times": {"this_calculation": ["The learned potential PET-OMat, first guess at the structure, which DFT may not use (8 atoms): 13 s on 4 vCPUs (AMD EPYC).", "r²SCAN+D4 single point, 6 runs (8 atoms, spin-polarised): from 11 s (75 k-points) to 39 s (600 k-points) on 4 vCPUs, summing to 2.0 min.", "r²SCAN+D4 single point, 4 runs (16 atoms, spin-polarised, light settings): from 17 s (100 k-points) to 27 s (128 k-points) on 16 vCPUs (Intel Xeon), summing to 92 s.", "r²SCAN+D4 relaxation (8 atoms, 245 k-points, spin-polarised, 6 steps): 14 s on 16 vCPUs (Intel Xeon).", "r²SCAN+D4 relaxation (8 atoms, 75 k-points, spin-polarised, 5 steps): 10 s on 4 vCPUs (AMD EPYC).", "r²SCAN+D4 single point with band energies (8 atoms, 245 k-points, bands at 84 k-points, spin-polarised): 9 s on 16 vCPUs (AMD EPYC).", "r²SCAN+D4 single point with band energies, 3 runs (8 atoms, 245 k-points, spin-polarised): from 15 s (bands at 19 k-points) to 16 s (bands at 17 k-points) on 4 vCPUs (AMD EPYC), summing to 46 s.", "Together these used 43 vCPU-minutes."]}}